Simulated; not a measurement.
{"material": "amorphous Sn₅₅Zn₃₀In₁₅ oxide", "family": "amorphous oxide semiconductors", "design": {"base": "Sn", "second": "In", "second_percent": 15, "third": "Zn", "third_percent": 30, "fourth": null, "fourth_percent": 0}, "nominal_atomic_percent": {"In": 5.71, "O": 61.9, "Sn": 20.95, "Zn": 11.43}, "method": "One cell of this glass, which learned potentials quenched from the melt and DFT then relaxed. One cell's values scatter about the glass's. Springs kept the hot anions from pairing. So fast a quench leaves more disorder than a real glass has, and the composition may really crystallise or unmix. VASP then calculated the cells in r²SCAN+rVV10 at one k-point, without spin. A cell counts as relaxed if no force is over 0.15 eV/Å. A learned potential proposes how the ions follow a strain or a field, and directions in which it slides are pinned. That can leave one cell's modulus a fifth too high. The moduli are Voigt's averages, an upper bound. Neighbours are counted within 1.32 times the cation's usual distance to its three nearest anions, and their means are over the cations. The mean bond length averages each kind of bond's median. The formation energy is from the elements' crystals and molecules, whose runs had their own cutoff and k-meshes, with no correction. The electrons' responses are plain r²SCAN's. ε∞ is from our DFT code, by perturbation theory on a 3×3×3 mesh, with the cells as VASP had relaxed them. The ions' part of κ is VASP's, with Born charges from a finite field at one k-point. The spectrum is VASP's, of independent electrons on a 3×3×3 mesh, with the empty bands raised by HSE06's shift. Tauc's line is fitted where α is 30,000 to 200,000 per cm, and no gap is given where it ends well below the cells' lowest transitions. The index is at 633 nm, from our DFT code's ε∞, with that spectrum's dispersion.", "check_against_measurements": {"summary": "Against measurements on dense films and bulk glasses of oxides and oxynitrides, this method's mean error, and its root-mean-square error in a change, were: density 1% low and 5% (45 cases); Young's modulus 18% low and 21% (29 cases); index 1% high and 3% (34 cases); dielectric constant κ 3% low and 37% (76 cases); Tauc gap 13% low and 23% (31 cases, and 1 with no value). Over amorphous materials of all sorts, they were 1% high and 2% for 50 bond lengths, and 1% high and 13% for 53 coordination numbers. No formation energy or thermal conductivity was compared. Those cases had ε∞ from VASP's finite field at one k-point, so the index and κ with our DFT code's ε∞ haven't been compared with measurements.", "properties": {"density": {"bar": "met", "least_change_taken_as_resolved": "12%"}, "Young's modulus": {"bar": "missed, with an error in a change of 21% (23% among films), against a bar of 11% and 64% for predicting no change", "least_change_taken_as_resolved": "26%"}, "refractive index": {"bar": "missed, with an error in a change of 4.1% among films, against a bar of 3.5% and 19% for predicting no change", "least_change_taken_as_resolved": "7%"}, "dielectric constant κ": {"bar": "missed, with an error in a change of 37% (45% among films), against a bar of 15% and 90% for predicting no change", "least_change_taken_as_resolved": "57%"}, "mean bond length": {"bar": "missed, with an error in a change of 2.7% among films, against a bar of 2% and 22% for predicting no change", "least_change_taken_as_resolved": "4%"}, "mean coordination number": {"bar": "missed, with an error in a change of 13% (15% among films), against a bar of 10% and 69% for predicting no change", "least_change_taken_as_resolved": "17%"}}}, "atoms_in_the_cell": {"In": 6, "O": 63, "Sn": 21, "Zn": 12}, "density_g_per_cm3": 6.441, "youngs_modulus_gpa": 102.694, "mean_coordination": 5.359, "mean_bond_length_angstrom": 2.068, "formation_energy_ev_per_atom": -1.69, "static_dielectric_constant": 16.57, "refractive_index": 2.159, "bulk_modulus_gpa": 103.369, "shear_modulus_gpa": 38.479, "electronic_dielectric_constant": 4.387, "hse06_gap_between_levels_at_gamma_ev": 1.966, "failures": [], "structure_from_the_learned_potential": {"cubic_cell_side_angstrom": 10.875, "positions_angstrom": {"In": [[1.375, 10.502, 9.356], [3.737, 10.319, 0.601], [10.073, 10.234, 6.108], [3.149, 10.278, 6.488], [7.563, 1.261, 6.14], [0.881, 1.887, 1.413]], "O": [[2.781, 8.88, 10.009], [0.153, 3.933, 4.237], [6.896, 7.622, 7.899], [7.941, 4.815, 3.35], [1.169, 0.085, 5.517], [1.812, 8.622, 6.955], [8.073, 0.702, 9.7], [8.005, 8.801, 10.109], [7.246, 5.571, 0.574], [8.266, 10.152, 7.278], [10.77, 9.287, 10.187], [10.015, 8.163, 6.59], [3.614, 6.884, 5.37], [6.84, 0.088, 4.504], [5.398, 6.522, 3.459], [9.303, 6.544, 9.335], [5.026, 2.632, 10.153], [6.827, 8.133, 5.438], [0.943, 6.936, 1.039], [5.688, 9.581, 2.593], [3.904, 7.489, 1.611], [0.107, 2.882, 7.251], [10.525, 6.463, 4.131], [8.204, 10.585, 1.642], [9.242, 9.605, 4.224], [8.202, 2.608, 7.725], [1.377, 5.71, 6.367], [1.491, 8.364, 4.022], [8.74, 5.345, 6.514], [10.566, 0.215, 8.081], [3.638, 9.654, 4.3], [4.279, 1.124, 2.117], [9.637, 1.307, 5.165], [2.813, 0.537, 8.191], [10.529, 1.35, 10.491], [4.016, 0.979, 5.324], [6.921, 3.123, 5.338], [1.598, 1.605, 3.476], [7.173, 2.41, 1.698], [7.499, 7.888, 2.081], [1.505, 6.217, 9.178], [4.103, 5.473, 0.047], [4.316, 3.786, 4.599], [5.275, 3.468, 7.578], [2.842, 3.682, 8.959], [5.958, 0.717, 7.433], [9.971, 5.183, 1.3], [4.104, 6.231, 8.026], [2.302, 3.3, 6.153], [2.476, 5.74, 3.315], [2.423, 9.498, 1.935], [2.303, 0.932, 0.026], [5.857, 7.686, 10.762], [5.244, 4.3, 2.116], [6.103, 5.528, 5.908], [0.024, 4.122, 9.474], [6.645, 5.111, 8.904], [0.134, 10.61, 2.231], [4.61, 8.952, 7.206], [1.567, 3.937, 1.509], [9.732, 2.243, 2.133], [8.586, 3.194, 10.519], [5.603, 10.638, 10.676]], "Sn": [[0.651, 2.238, 5.262], [0.567, 5.35, 2.68], [1.325, 4.408, 7.951], [6.817, 9.353, 0.786], [8.626, 1.375, 0.644], [6.063, 4.599, 4.075], [9.787, 2.481, 8.937], [8.287, 4.104, 1.481], [7.402, 8.998, 3.765], [4.999, 0.273, 3.74], [9.199, 9.995, 9.112], [2.861, 4.972, 5.154], [5.279, 7.176, 6.616], [0.701, 7.478, 5.639], [3.469, 7.753, 3.497], [7.149, 4.229, 7.106], [1.67, 10.429, 3.561], [7.398, 6.82, 9.711], [10.784, 5.942, 10.411], [5.633, 6.389, 1.457], [4.662, 4.568, 9.17]], "Zn": [[9.432, 0.467, 3.257], [6.148, 1.228, 9.254], [4.38, 2.524, 6.259], [3.295, 1.883, 9.458], [8.322, 7.261, 6.54], [9.374, 4.914, 4.774], [3.373, 4.394, 1.657], [6.369, 9.693, 7.473], [2.783, 7.101, 0.062], [2.755, 7.675, 8.361], [0.559, 8.993, 1.141], [5.346, 2.449, 1.191]]}}, "structure_relaxed_by_dft": {"cubic_cell_side_angstrom": 10.865, "positions_angstrom": {"In": [[1.372, 10.491, 9.352], [3.745, 10.301, 0.599], [10.064, 10.233, 6.105], [3.155, 10.279, 6.48], [7.541, 1.242, 6.135], [0.885, 1.892, 1.408]], "O": [[2.786, 8.88, 9.997], [0.161, 3.935, 4.23], [6.874, 7.622, 7.904], [7.947, 4.799, 3.351], [1.169, 0.097, 5.513], [1.801, 8.635, 6.953], [8.078, 0.686, 9.696], [8.008, 8.78, 10.114], [7.234, 5.565, 0.578], [8.256, 10.135, 7.269], [10.761, 9.27, 10.18], [10.004, 8.162, 6.615], [3.614, 6.879, 5.35], [6.842, 0.084, 4.478], [5.411, 6.524, 3.447], [9.295, 6.54, 9.316], [5.025, 2.631, 10.137], [6.811, 8.127, 5.441], [0.928, 6.931, 1.049], [5.661, 9.553, 2.581], [3.874, 7.457, 1.6], [0.108, 2.894, 7.234], [10.515, 6.466, 4.135], [8.199, 10.581, 1.648], [9.239, 9.579, 4.234], [8.197, 2.589, 7.712], [1.365, 5.709, 6.362], [1.488, 8.366, 4.023], [8.748, 5.333, 6.53], [10.549, 0.243, 8.082], [3.649, 9.637, 4.313], [4.271, 1.119, 2.109], [9.625, 1.311, 5.158], [2.778, 0.557, 8.16], [10.534, 1.353, 10.487], [4.021, 0.982, 5.309], [6.917, 3.11, 5.322], [1.601, 1.618, 3.469], [7.162, 2.398, 1.697], [7.519, 7.887, 2.085], [1.513, 6.228, 9.181], [4.106, 5.462, 0.033], [4.319, 3.802, 4.601], [5.281, 3.455, 7.566], [2.841, 3.675, 8.94], [5.939, 0.694, 7.43], [9.952, 5.179, 1.293], [4.088, 6.195, 7.983], [2.309, 3.295, 6.142], [2.467, 5.729, 3.305], [2.436, 9.488, 1.947], [2.308, 0.924, 0.027], [5.846, 7.683, 10.76], [5.229, 4.289, 2.115], [6.122, 5.526, 5.901], [0.018, 4.119, 9.464], [6.643, 5.109, 8.893], [0.13, 10.605, 2.23], [4.573, 8.924, 7.226], [1.548, 3.941, 1.491], [9.722, 2.26, 2.132], [8.572, 3.187, 10.494], [5.613, 10.626, 10.662]], "Sn": [[0.649, 2.242, 5.258], [0.553, 5.354, 2.675], [1.326, 4.417, 7.948], [6.819, 9.34, 0.794], [8.628, 1.376, 0.646], [6.068, 4.604, 4.071], [9.787, 2.461, 8.919], [8.277, 4.092, 1.475], [7.398, 8.982, 3.765], [4.994, 0.268, 3.728], [9.193, 9.966, 9.094], [2.852, 4.974, 5.141], [5.273, 7.168, 6.598], [0.696, 7.484, 5.645], [3.461, 7.757, 3.483], [7.152, 4.214, 7.098], [1.667, 10.429, 3.558], [7.39, 6.81, 9.71], [10.772, 5.938, 10.4], [5.605, 6.368, 1.442], [4.664, 4.557, 9.153]], "Zn": [[9.412, 0.469, 3.267], [6.158, 1.227, 9.244], [4.356, 2.533, 6.249], [3.302, 1.873, 9.443], [8.318, 7.254, 6.554], [9.37, 4.915, 4.781], [3.353, 4.404, 1.652], [6.351, 9.664, 7.521], [2.76, 7.085, 0.037], [2.799, 7.701, 8.337], [0.553, 8.977, 1.155], [5.331, 2.45, 1.185]]}}, "run_times": ["r²SCAN response to a field in our DFT code, 4 runs (100 to 102 atoms): 30 to 31 s each on one H100."]}